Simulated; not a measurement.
{"formula": "ScPdPtCu", "space_group": "F-43m", "property": "orbital make-up of the electronic states", "method": {"name": "r²SCAN, with Löwdin's projections of the states", "program": "our DFT code", "known_error": "In our tests on 61 crystals, our DFT code and VASP agreed within 0.05 eV on a centre and 1 point on a share nine times in ten, but another choice of orbitals often changes a share by 10 to 60% of itself, and typically moves a centre by 0.1 eV, or by 0.3 for an early metal's d and 0.7 for a metal's p."}, "notes": ["Our DFT code projects the states on free atoms' orbitals, made orthogonal by Löwdin's method, and our own script averages over energy, so counts and shares are approximate.", "A shell's centre is the mean energy of the middle 80% of its filled states, over all its element's atoms, and its marks are the means around their 10% and 90% points. Its count includes its share of the bonds, so a formally empty shell has one too.", "Energies are from the Fermi level, and states are counted down to −12 eV, or −17 for Sc 3d. A shell may have gaps between its marks, so its centre is a mean and needn't be a level. Weight in a distant band can pull a mark far out, and the centre too.", "Densities of states are of both spins, and are converged to about 5%, except beside narrow peaks and in dips. Those at the Fermi level are averaged over about 0.1 eV, so beside a steep edge they take in its tail.", "The d shell of Sc is wide enough to take in part of the neighbours' states, so its weight in the filled states and at the Fermi level can be too high.", "These states are calculated without spin–orbit coupling, which would split Pt 5d."], "caution": "Some of these results are doubtful; see the notes after them.", "values": {"filled_shells": {"Sc 3d": {"electrons_per_atom": 1.8, "centre_eV": -3.2, "lower_mark_eV": -5.3, "upper_mark_eV": -0.5}, "Pd 4d": {"electrons_per_atom": 9.4, "centre_eV": -3.39, "lower_mark_eV": -5.0, "upper_mark_eV": -1.7}, "Pt 5d": {"electrons_per_atom": 9.1, "centre_eV": -3.62, "lower_mark_eV": -5.0, "upper_mark_eV": -1.7}, "Cu 3d": {"electrons_per_atom": 9.8, "centre_eV": -2.46, "lower_mark_eV": -4.2, "upper_mark_eV": -1.5}}, "states_at_the_fermi_level_per_eV_per_atom": 0.46, "mean_states_per_eV_per_atom_in_ranges_from_the_fermi_level": {"−1.5 to 0 eV": 0.46, "−0.3 to 0 eV": 0.32, "0 to 0.3 eV": 0.45, "0 to 1.5 eV": 0.5}, "shares_at_the_fermi_level_percent": {"Sc 3d": 24, "Pd 4d": 14, "Pt 5d": 13, "Cu 3d": 6, "the rest": 43}, "states_at_the_fermi_level_per_eV_per_atom_of_its_element": {"Sc 3d": 0.44, "Pd 4d": 0.26, "Pt 5d": 0.24, "Cu 3d": 0.11}}, "structure": {"cell": {"a": 6.257}, "sites": [["Sc", "4a", 0, 0, 0], ["Pd", "4c", 0.25, 0.25, 0.25], ["Pt", "4d", 0.75, 0.75, 0.75], ["Cu", "4b", 0.5, 0.5, 0.5]], "relaxed_in": "r²SCAN", "starting_structure": "a calculated one from the Alexandria database"}, "ground_state": {"method": "r²SCAN", "program": "our DFT code", "energy_above_hull_meV_per_atom": 85, "magnetic_order": "none"}, "notes_on_the_results": {"notes": ["Within 1.5 eV of the Fermi level the density of states, per eV and atom and averaged over about 0.1 eV, is highest (1.83) at the lower end of that range. Within 1.5 eV of the Fermi level it is lowest (0.24) at −0.30 eV.", "The rest of the states lies in shells that aren't named, such as most elements' outer s, or in no orbital, as between the atoms. At the Fermi level it is so large that the named shells are a poor description. Most metals' empty p shells aren't projected on, so their neighbours' counts and shares take in part of that weight."]}, "run_times": {"this_property": ["Our DFT code, r²SCAN single point with density of states (4 atoms, 10×10×10 k-mesh, 18×18×18 k-mesh for the density of states): 30 s on 4 vCPUs (Intel Xeon)."]}}